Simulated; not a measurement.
{"pair": "Ge–Lu", "atomic_numbers": [32, 71], "series": ["Short-range repulsion between Ge and another atom", "Short-range repulsion between Lu and another atom"], "about": "The energy of two neutral atoms as they're pushed together, over that of the separate atoms in the same method. It sets how an ion scatters and slows in plasma etching, sputtering and implantation. Each value is that of the lowest electronic state found with the nuclei at rest. A real collision can be too fast to stay in that state, and can eject electrons, and in a solid the neighbours change the last few eV.", "method": "All-electron calculations in PySCF, spin-unrestricted, with scalar relativity (spin-free X2C), Gaussian nuclei, density fitting and no spin–orbit coupling. The basis is Dyall's uncontracted all-electron triple-zeta one, to which we added even-tempered diffuse functions, and d and f functions in its gaps. It has no counterpoise correction. Of the functionals, r²SCAN is the main one, and only ωB97M-V has a term for dispersion.", "search": "At each distance r²SCAN searched the spins and the numbers of filled σ, π, δ and φ orbitals, in the like double-zeta basis, with real orbitals and the symmetry C2v. It moved one electron at a time, tried the neighbouring distances' configurations and orbitals, and tried opposite spins on the two atoms. The other methods ranked up to twelve of its configurations within 2 eV of its lowest, in that basis. Its own lowest few and each of theirs were then run in the triple-zeta basis, where each method gives its lowest. They all start from r²SCAN's orbitals, so they can miss a state that it puts higher or lacks, as where Hartree–Fock would part the two spins further, or slide into another of the same symmetry. No solution's stability was tested, so one may be a saddle point, and too high. For each free atom, up to eight within 2 eV were run in every method. A d-block atom was also run from every high-spin filling of its s and d orbitals, and of their hybrids. Under about 100 eV, Hartree–Fock then made a like search of its own for the pair, and gives the lower of its two results. MP2 and CCSD(T) weren't run on that search's states.", "correlated_methods": "CCSD(T) is unrestricted MP2 in the triple-zeta basis, plus the difference between CCSD(T) and MP2 in the double-zeta one, without its highest empty orbitals. For the pair it's the lowest over the configurations that are lowest in r²SCAN, ωB97M-V or MP2. A run with an amplitude over 0.6 has broken down, and isn't counted, for the pair or for an atom. CCSD(T) also needs the same Hartree–Fock determinant in both bases. So under 100 eV it isn't given where a jump in the difference between their MP2 correlation energies suggests otherwise, as at about 0.2% of points. MP2 and CCSD(T) correlate the outer 37 of the 103 electrons, and are given only at distances where a gap still lies between those and the rest. In MP2 tests of four heavy pairs that freeze shallow shells, that raised the repulsion by up to 4% at 20 to 110 eV, and by up to 16% at a few eV.", "formulas": "ZBL, Kr–C and Molière aren't calculations of this pair. They're the general screened Coulomb formulas that simulators of sputtering and implantation use, with the last two on Firsov's screening length, as in SDTrimSP's manual (Mutzke et al., report IPP 2019-02).", "numerical_checks": "A sample of 89 pairs was searched again, about twice as widely. Atoms with open d shells are the hardest to search, and there is one such atom in 39 of those pairs, and two in 14. Of the sample's 1845 distances, the second search was over 0.05 eV lower at 5 (at worst by 0.08 eV, for Mg–La at 2.2 Å, or 4% of its energy of 2.11 eV), and the first at 4 (at worst by 0.12 eV, for Br–Zr at 2 Å, or 7.1% of its energy of -1.67 eV). At 24 test geometries of 12 pairs, a much finer grid, exact integrals on the same density, and dropping fewer nearly dependent functions each moved r²SCAN's repulsion by at most 0.004 eV, and at most 0.7%.", "lab_check": "This sort of pair hasn't been checked against measurements, which we have only for pairs of noble gases. Pairs of noble gases missed our check against 26 curves of 14 pairs, which were fitted to the scattering of fast beams between 1954 and 1974, and mostly come from one review (Leonas, Sov. Phys. Usp. 15, 266 (1973)). At the middles of those curves, from 0.4 to 78 eV, r²SCAN's closest approach is off by a mean 5.4% (the mark was 5%, the signed mean is +3.7% and the worst 13%), CCSD(T)'s by 5.4% and the ZBL formula's by 9.7%. In its changes between pairs, of a mean 0.61 Å, r²SCAN is off by 21% (the mark was a third), with the right sign in 219 of the 222 over 0.1 Å.", "free_atoms_in_r²SCAN": {"Ge": {"spin": 2, "highest_filled_level_eV": -4.69}, "Lu": {"spin": 1, "highest_filled_level_eV": -2.62}}, "energies_eV": [{"distance_Å": 0.35, "r²SCAN": 7956.2, "LDA": 7940.7, "PBE0": 7951.5, "ωB97M-V": 7956.5, "Hartree–Fock": 7951.5, "ZBL": 8813.2, "Kr–C": 8087.1, "Molière": 9129.8}, {"distance_Å": 0.4, "r²SCAN": 5361.9, "LDA": 5350.2, "PBE0": 5358.9, "ωB97M-V": 5362.8, "Hartree–Fock": 5358.3, "ZBL": 6083.5, "Kr–C": 5541.5, "Molière": 6542.1}, {"distance_Å": 0.45, "r²SCAN": 3749.1, "LDA": 3739.6, "PBE0": 3747.2, "ωB97M-V": 3750.7, "Hartree–Fock": 3748.1, "ZBL": 4317.6, "Kr–C": 3898.8, "Molière": 4788.6}, {"distance_Å": 0.5, "r²SCAN": 2692.5, "LDA": 2684.7, "PBE0": 2691.3, "ωB97M-V": 2694.4, "Hartree–Fock": 2692.7, "ZBL": 3134.2, "Kr–C": 2803.8, "Molière": 3560.3}, {"distance_Å": 0.6, "r²SCAN": 1442.2, "LDA": 1436.4, "PBE0": 1442.3, "ωB97M-V": 1444.7, "Hartree–Fock": 1445.5, "ZBL": 1740.6, "Kr–C": 1527.9, "Molière": 2034.4}, {"distance_Å": 0.7, "r²SCAN": 788.6, "LDA": 784.7, "PBE0": 789.0, "ωB97M-V": 790.7, "Hartree–Fock": 790.8, "ZBL": 1018.9, "Kr–C": 878.1, "Molière": 1198.8}, {"distance_Å": 0.8, "r²SCAN": 455.5, "LDA": 452.5, "PBE0": 456.3, "ωB97M-V": 457.5, "Hartree–Fock": 458.1, "ZBL": 620.2, "Kr–C": 524.3, "Molière": 721.8}, {"distance_Å": 0.9, "r²SCAN": 276.4, "LDA": 273.9, "PBE0": 277.3, "ωB97M-V": 278.2, "Hartree–Fock": 280.1, "ZBL": 389.4, "Kr–C": 322.0, "Molière": 441.6}, {"distance_Å": 1.0, "r²SCAN": 173.0, "LDA": 170.7, "PBE0": 173.9, "ωB97M-V": 174.7, "Hartree–Fock": 177.2, "MP2": 172.6, "CCSD(T)": 174.1, "ZBL": 250.9, "Kr–C": 201.9, "Molière": 273.6}, {"distance_Å": 1.1, "r²SCAN": 109.6, "LDA": 107.5, "PBE0": 110.5, "ωB97M-V": 111.1, "Hartree–Fock": 113.8, "MP2": 109.3, "CCSD(T)": 110.6, "ZBL": 165.3, "Kr–C": 128.6, "Molière": 171.2}, {"distance_Å": 1.2, "r²SCAN": 69.71, "LDA": 67.79, "PBE0": 70.49, "ωB97M-V": 71.02, "Hartree–Fock": 73.79, "MP2": 69.4, "CCSD(T)": 70.67, "ZBL": 111.2, "Kr–C": 82.84, "Molière": 108.0}, {"distance_Å": 1.3, "r²SCAN": 44.46, "LDA": 42.79, "PBE0": 45.19, "ωB97M-V": 45.64, "Hartree–Fock": 48.31, "MP2": 44.21, "CCSD(T)": 45.38, "ZBL": 76.11, "Kr–C": 53.87, "Molière": 68.64}, {"distance_Å": 1.4, "r²SCAN": 28.36, "LDA": 26.9, "PBE0": 29.03, "ωB97M-V": 29.43, "Hartree–Fock": 31.96, "MP2": 28.18, "CCSD(T)": 29.23, "ZBL": 52.99, "Kr–C": 35.3, "Molière": 43.87}, {"distance_Å": 1.5, "r²SCAN": 17.99, "LDA": 16.7, "PBE0": 18.61, "ωB97M-V": 18.96, "Hartree–Fock": 21.35, "MP2": 17.88, "CCSD(T)": 18.79, "ZBL": 37.46, "Kr–C": 23.27, "Molière": 28.19}, {"distance_Å": 1.6, "r²SCAN": 11.2, "LDA": 10.05, "PBE0": 11.76, "ωB97M-V": 12.1, "Hartree–Fock": 14.35, "MP2": 11.16, "CCSD(T)": 11.95, "ZBL": 26.85, "Kr–C": 15.42, "Molière": 18.19}, {"distance_Å": 1.8, "r²SCAN": 3.659, "LDA": 2.73, "PBE0": 4.129, "ωB97M-V": 4.457, "Hartree–Fock": 6.452, "MP2": 3.746, "CCSD(T)": 4.302, "ZBL": 14.29, "Kr–C": 6.851, "Molière": 7.662}, {"distance_Å": 2.0, "r²SCAN": 0.315, "LDA": -0.534, "PBE0": 0.702, "ωB97M-V": 1.036, "Hartree–Fock": 2.735, "MP2": 0.52, "CCSD(T)": 0.847, "ZBL": 7.91, "Kr–C": 3.085, "Molière": 3.268}, {"distance_Å": 2.2, "r²SCAN": -1.519, "LDA": -2.349, "PBE0": -1.274, "ωB97M-V": -0.931, "Hartree–Fock": 0.138, "MP2": -1.054, "CCSD(T)": -1.153, "ZBL": 4.512, "Kr–C": 1.403, "Molière": 1.408}, {"distance_Å": 2.4, "r²SCAN": -2.257, "LDA": -2.992, "PBE0": -2.194, "ωB97M-V": -1.938, "Hartree–Fock": -1.304, "MP2": -2.161, "CCSD(T)": -2.147, "ZBL": 2.633, "Kr–C": 0.644, "Molière": 0.611}], "closest_approach": {"about": "The turning point of a head-on collision with that energy in the centre-of-mass frame, by interpolating each method's energies.", "values": [{"energy_eV": 1, "distance_Å": {"r²SCAN": 1.947, "LDA": 1.889, "PBE0": 1.977, "ωB97M-V": 2.003, "Hartree–Fock": 2.122, "MP2": 1.959, "CCSD(T)": 1.988, "ZBL": 2.775, "Kr–C": 2.287, "Molière": 2.282}, "formulas'_errors_in_%_of_r²SCAN's_distance": {"ZBL": 42.5, "Kr–C": 17.4, "Molière": 17.2}, "of_the_methods_but_Hartree–Fock": {"spread_in_%_of_r²SCAN's_distance": 5.8, "against_ZBL": "all stop the atoms closer together"}}, {"energy_eV": 3, "distance_Å": {"r²SCAN": 1.829, "LDA": 1.789, "PBE0": 1.852, "ωB97M-V": 1.869, "Hartree–Fock": 1.983, "MP2": 1.834, "CCSD(T)": 1.861, "ZBL": 2.351, "Kr–C": 2.007, "Molière": 2.02}, "formulas'_errors_in_%_of_r²SCAN's_distance": {"ZBL": 28.5, "Kr–C": 9.7, "Molière": 10.4}, "of_the_methods_but_Hartree–Fock": {"spread_in_%_of_r²SCAN's_distance": 4.4, "against_ZBL": "all stop the atoms closer together"}}, {"energy_eV": 10, "distance_Å": {"r²SCAN": 1.623, "LDA": 1.601, "PBE0": 1.634, "ωB97M-V": 1.641, "Hartree–Fock": 1.691, "MP2": 1.622, "CCSD(T)": 1.638, "ZBL": 1.919, "Kr–C": 1.706, "Molière": 1.738}, "formulas'_errors_in_%_of_r²SCAN's_distance": {"ZBL": 18.3, "Kr–C": 5.1, "Molière": 7.1}, "of_the_methods_but_Hartree–Fock": {"spread_in_%_of_r²SCAN's_distance": 2.5, "against_ZBL": "all stop the atoms closer together"}}, {"energy_eV": 30, "distance_Å": {"r²SCAN": 1.388, "LDA": 1.377, "PBE0": 1.393, "ωB97M-V": 1.396, "Hartree–Fock": 1.416, "MP2": 1.386, "CCSD(T)": 1.394, "ZBL": 1.566, "Kr–C": 1.439, "Molière": 1.486}, "formulas'_errors_in_%_of_r²SCAN's_distance": {"ZBL": 12.9, "Kr–C": 3.7, "Molière": 7.1}, "of_the_methods_but_Hartree–Fock": {"spread_in_%_of_r²SCAN's_distance": 1.4, "against_ZBL": "all stop the atoms closer together"}}, {"energy_eV": 100, "distance_Å": {"r²SCAN": 1.12, "LDA": 1.116, "PBE0": 1.122, "ωB97M-V": 1.123, "Hartree–Fock": 1.13, "MP2": 1.12, "CCSD(T)": 1.122, "ZBL": 1.227, "Kr–C": 1.157, "Molière": 1.217}, "formulas'_errors_in_%_of_r²SCAN's_distance": {"ZBL": 9.6, "Kr–C": 3.3, "Molière": 8.6}, "of_the_methods_but_Hartree–Fock": {"spread_in_%_of_r²SCAN's_distance": 0.7, "against_ZBL": "all stop the atoms closer together"}}, {"energy_eV": 300, "distance_Å": {"r²SCAN": 0.883, "LDA": 0.881, "PBE0": 0.884, "ωB97M-V": 0.884, "Hartree–Fock": 0.886, "ZBL": 0.959, "Kr–C": 0.915, "Molière": 0.981}, "formulas'_errors_in_%_of_r²SCAN's_distance": {"ZBL": 8.6, "Kr–C": 3.6, "Molière": 11.0}, "of_the_methods_but_Hartree–Fock": {"spread_in_%_of_r²SCAN's_distance": 0.3, "against_ZBL": "all stop the atoms closer together"}}, {"energy_eV": 1000, "distance_Å": {"r²SCAN": 0.66, "LDA": 0.659, "PBE0": 0.66, "ωB97M-V": 0.66, "Hartree–Fock": 0.66, "ZBL": 0.704, "Kr–C": 0.676, "Molière": 0.735}, "formulas'_errors_in_%_of_r²SCAN's_distance": {"ZBL": 6.6, "Kr–C": 2.4, "Molière": 11.5}, "of_the_methods_but_Hartree–Fock": {"spread_in_%_of_r²SCAN's_distance": 0.2, "against_ZBL": "all stop the atoms closer together"}}, {"energy_eV": 3000, "distance_Å": {"r²SCAN": 0.4834, "LDA": 0.483, "PBE0": 0.4834, "ωB97M-V": 0.4835, "Hartree–Fock": 0.4834, "ZBL": 0.507, "Kr–C": 0.4895, "Molière": 0.53}, "formulas'_errors_in_%_of_r²SCAN's_distance": {"ZBL": 4.9, "Kr–C": 1.3, "Molière": 9.6}, "of_the_methods_but_Hartree–Fock": {"spread_in_%_of_r²SCAN's_distance": 0.1, "against_ZBL": "all stop the atoms closer together"}}]}, "momentum_transfer_cross_section": {"about": "The classical scattering integral of 1 − cos θ over the impact area, at that energy in the centre-of-mass frame, by our own quadrature. A calculated curve counts only where it's positive, so the pair's attraction is left out. The nuclear stopping is the energy that the moving atom loses to one at rest, integrated over the impact area, and so is that area times half its loss in a head-on collision. It's for the elements' mean masses, and leaves out electronic stopping.", "values": [{"energy_eV": 100, "area_Å²": {"r²SCAN": 4.53, "LDA": 4.48, "PBE0": 4.54, "ωB97M-V": 4.55, "Hartree–Fock": 4.61, "MP2": 4.52, "CCSD(T)": 4.55, "ZBL": 5.47, "Kr–C": 4.8, "Molière": 5.24}, "formulas'_errors_in_%_of_r²SCAN's_area": {"ZBL": 20.9, "Kr–C": 6.0, "Molière": 15.8}, "nuclear_stopping": {"Ge on Lu": {"energy_in_the_laboratory_eV": 142, "eV_Å²": {"r²SCAN": 266.0, "ZBL": 321.0}}, "Lu on Ge": {"energy_in_the_laboratory_eV": 341, "eV_Å²": {"r²SCAN": 640.0, "ZBL": 773.0}}}}, {"energy_eV": 300, "area_Å²": {"r²SCAN": 2.89, "LDA": 2.88, "PBE0": 2.9, "ωB97M-V": 2.9, "Hartree–Fock": 2.91, "ZBL": 3.4, "Kr–C": 3.09, "Molière": 3.49}, "formulas'_errors_in_%_of_r²SCAN's_area": {"ZBL": 17.6, "Kr–C": 6.6, "Molière": 20.7}, "nuclear_stopping": {"Ge on Lu": {"energy_in_the_laboratory_eV": 425, "eV_Å²": {"r²SCAN": 509.0, "ZBL": 599.0}}, "Lu on Ge": {"energy_in_the_laboratory_eV": 1023, "eV_Å²": {"r²SCAN": 1230.0, "ZBL": 1440.0}}}}, {"energy_eV": 1000, "area_Å²": {"r²SCAN": 1.64, "LDA": 1.64, "PBE0": 1.64, "ωB97M-V": 1.64, "Hartree–Fock": 1.64, "ZBL": 1.9, "Kr–C": 1.75, "Molière": 2.05}, "formulas'_errors_in_%_of_r²SCAN's_area": {"ZBL": 15.5, "Kr–C": 6.4, "Molière": 24.9}, "nuclear_stopping": {"Ge on Lu": {"energy_in_the_laboratory_eV": 1415, "eV_Å²": {"r²SCAN": 963.0, "ZBL": 1110.0}}, "Lu on Ge": {"energy_in_the_laboratory_eV": 3409, "eV_Å²": {"r²SCAN": 2320.0, "ZBL": 2680.0}}}}, {"energy_eV": 3000, "area_Å²": {"r²SCAN": 0.921, "LDA": 0.92, "PBE0": 0.921, "ωB97M-V": 0.922, "Hartree–Fock": 0.921, "ZBL": 1.02, "Kr–C": 0.951, "Molière": 1.13}, "formulas'_errors_in_%_of_r²SCAN's_area": {"ZBL": 11.1, "Kr–C": 3.2, "Molière": 22.3}, "nuclear_stopping": {"Ge on Lu": {"energy_in_the_laboratory_eV": 4245, "eV_Å²": {"r²SCAN": 1620.0, "ZBL": 1800.0}}, "Lu on Ge": {"energy_in_the_laboratory_eV": 10227, "eV_Å²": {"r²SCAN": 3910.0, "ZBL": 4340.0}}}}]}, "electronic_states": {"about": "In r²SCAN. The screening is the energy as a share of the bare nuclei's repulsion. The spin is the excess of electrons with one spin over those with the other, or 2S. Where S² is well over S(S + 1), the determinant mixes several spin states, and its spin needn't be the true ground state's. Other methods' spins are given where their lowest configuration's differs. A dipole is positive if the second atom's end is. The next configuration's energy is over the lowest's, and is given only where one that was run lies within 1 eV. It has to differ in its numbers of σ, π, δ or φ electrons, or of doubly filled orbitals.", "values": [{"distance_Å": 0.35, "screening": 0.0851, "electrons": "37 σ, 42 π, 20 δ, 4 φ", "spin": 3, "S²": 3.76, "highest_filled_level_eV": -5.97, "dipole_D": -0.16, "starts_tried": 10}, {"distance_Å": 0.4, "screening": 0.0656, "electrons": "36 σ, 43 π, 20 δ, 4 φ", "spin": 1, "S²": 0.76, "highest_filled_level_eV": -5.73, "dipole_D": 2.11, "spin_in_other_methods": {"Hartree–Fock": 3}, "starts_tried": 9}, {"distance_Å": 0.45, "screening": 0.0516, "electrons": "36 σ, 43 π, 20 δ, 4 φ", "spin": 1, "S²": 0.75, "highest_filled_level_eV": -6.05, "dipole_D": 2.26, "starts_tried": 12}, {"distance_Å": 0.5, "screening": 0.0411, "electrons": "36 σ, 43 π, 20 δ, 4 φ", "spin": 1, "S²": 0.75, "highest_filled_level_eV": -5.25, "dipole_D": 2.28, "starts_tried": 13}, {"distance_Å": 0.6, "screening": 0.0264, "electrons": "37 σ, 43 π, 19 δ, 4 φ", "spin": 3, "S²": 3.76, "highest_filled_level_eV": -4.2, "dipole_D": 3.87, "next_configuration_eV": 0.05, "starts_tried": 24}, {"distance_Å": 0.7, "screening": 0.0169, "electrons": "38 σ, 43 π, 18 δ, 4 φ", "spin": 3, "S²": 3.77, "highest_filled_level_eV": -4.12, "dipole_D": 4.66, "next_configuration_eV": 0.26, "starts_tried": 25}, {"distance_Å": 0.8, "screening": 0.0111, "electrons": "38 σ, 44 π, 17 δ, 4 φ", "spin": 1, "S²": 0.75, "highest_filled_level_eV": -4.6, "dipole_D": 5.12, "spin_in_other_methods": {"Hartree–Fock": 3}, "next_configuration_eV": 0.11, "starts_tried": 21}, {"distance_Å": 0.9, "screening": 0.0076, "electrons": "38 σ, 44 π, 17 δ, 4 φ", "spin": 1, "S²": 0.75, "highest_filled_level_eV": -3.93, "dipole_D": 5.04, "starts_tried": 19}, {"distance_Å": 1.0, "screening": 0.00529, "electrons": "38 σ, 44 π, 17 δ, 4 φ", "spin": 1, "S²": 0.75, "highest_filled_level_eV": -3.28, "dipole_D": 5.11, "next_configuration_eV": 0.41, "starts_tried": 18}, {"distance_Å": 1.1, "screening": 0.00369, "electrons": "39 σ, 44 π, 16 δ, 4 φ", "spin": 1, "S²": 0.76, "highest_filled_level_eV": -3.93, "dipole_D": 2.12, "next_configuration_eV": 0.22, "starts_tried": 17}, {"distance_Å": 1.2, "screening": 0.00256, "electrons": "39 σ, 44 π, 16 δ, 4 φ", "spin": 1, "S²": 0.76, "highest_filled_level_eV": -3.98, "dipole_D": 2.25, "next_configuration_eV": 0.7, "starts_tried": 14}, {"distance_Å": 1.3, "screening": 0.00177, "electrons": "39 σ, 44 π, 16 δ, 4 φ", "spin": 1, "S²": 0.76, "highest_filled_level_eV": -4.02, "dipole_D": 2.28, "starts_tried": 14}, {"distance_Å": 1.4, "screening": 0.00121, "electrons": "39 σ, 44 π, 16 δ, 4 φ", "spin": 1, "S²": 0.76, "highest_filled_level_eV": -4.07, "dipole_D": 2.25, "starts_tried": 14}, {"distance_Å": 1.5, "screening": 0.000825, "electrons": "39 σ, 44 π, 16 δ, 4 φ", "spin": 1, "S²": 0.76, "highest_filled_level_eV": -4.12, "dipole_D": 2.2, "starts_tried": 14}, {"distance_Å": 1.6, "screening": 0.000548, "electrons": "39 σ, 44 π, 16 δ, 4 φ", "spin": 1, "S²": 0.76, "highest_filled_level_eV": -4.19, "dipole_D": 2.24, "starts_tried": 14}, {"distance_Å": 1.8, "screening": 0.000201, "electrons": "39 σ, 44 π, 16 δ, 4 φ", "spin": 1, "S²": 0.77, "highest_filled_level_eV": -4.41, "dipole_D": 2.97, "next_configuration_eV": 0.86, "starts_tried": 15}, {"distance_Å": 2.0, "screening": 1.93e-05, "electrons": "39 σ, 44 π, 16 δ, 4 φ", "spin": 1, "S²": 0.78, "highest_filled_level_eV": -4.03, "dipole_D": 4.15, "next_configuration_eV": 0.1, "starts_tried": 21}, {"distance_Å": 2.2, "screening": -0.000102, "electrons": "40 σ, 43 π, 16 δ, 4 φ", "spin": 1, "S²": 0.93, "highest_filled_level_eV": -4.14, "dipole_D": 3.32, "spin_in_other_methods": {"Hartree–Fock": 3, "MP2": 3}, "next_configuration_eV": 0.36, "starts_tried": 18}, {"distance_Å": 2.4, "screening": -0.000166, "electrons": "41 σ, 42 π, 16 δ, 4 φ", "spin": 3, "S²": 3.83, "highest_filled_level_eV": -4.08, "dipole_D": 2.54, "spin_in_other_methods": {"LDA": 1}, "next_configuration_eV": 0.02, "starts_tried": 18}]}, "convergence_with_the_basis": [{"distance_Å": 0.5, "r²SCAN_eV": {"double_zeta": 2728.8, "triple_zeta": 2692.5, "quadruple_zeta": 2687.3}, "triple_over_quadruple_in_%": 0.2}, {"distance_Å": 0.9, "r²SCAN_eV": {"double_zeta": 279.6, "triple_zeta": 276.4, "quadruple_zeta": 275.3}, "triple_over_quadruple_in_%": 0.4}, {"distance_Å": 1.4, "r²SCAN_eV": {"double_zeta": 28.38, "triple_zeta": 28.36, "quadruple_zeta": 28.21}, "triple_over_quadruple_in_%": 0.5}, {"distance_Å": 1.8, "r²SCAN_eV": {"double_zeta": 3.659, "triple_zeta": 3.659, "quadruple_zeta": 3.65}, "triple_over_quadruple_in_%": 0.3}], "against_VASP": {"about": "How close VASP's PAW files can come. These are other runs than those above: r²SCAN without spin and with Fermi smearing of 0.3 eV, for the pair and its atoms, so that both codes treat spin and occupations alike. The values are free energies. VASP had its PBE-made files, a cubic box of 11 Å and the stated cutoff. Its error is against PySCF with all electrons, and includes those of its frozen cores, its overlapping spheres, its cutoff and its box, and that of PySCF's basis. The box's reached 3.5% in tests with Cs, at 3 eV. VASP's error is given as a percentage only where the all-electron repulsion is over 3 eV. A null is a run that didn't converge or finish, as VASP's may not where its spheres overlap far.", "values": [{"distance_Å": 1.0, "all_electrons_eV": 172.9, "VASP_eV": {"Ge and Lu_3 at 400 eV": 69.34, "Ge_d and Lu at 400 eV": 223.1, "Ge_sv_GW and Lu at 900 eV": 439.8}, "error_in_%": {"Ge and Lu_3 at 400 eV": -59.9, "Ge_d and Lu at 400 eV": 29.0, "Ge_sv_GW and Lu at 900 eV": 154.3}}, {"distance_Å": 1.1, "all_electrons_eV": 109.5, "VASP_eV": {"Ge and Lu_3 at 400 eV": 47.56, "Ge_d and Lu at 400 eV": 130.9, "Ge_sv_GW and Lu at 900 eV": 259.3}, "error_in_%": {"Ge and Lu_3 at 400 eV": -56.6, "Ge_d and Lu at 400 eV": 19.5, "Ge_sv_GW and Lu at 900 eV": 136.7}}, {"distance_Å": 1.2, "all_electrons_eV": 69.76, "VASP_eV": {"Ge and Lu_3 at 400 eV": 33.14, "Ge_d and Lu at 400 eV": 78.63, "Ge_sv_GW and Lu at 900 eV": 150.2}, "error_in_%": {"Ge and Lu_3 at 400 eV": -52.5, "Ge_d and Lu at 400 eV": 12.7, "Ge_sv_GW and Lu at 900 eV": 115.3}}, {"distance_Å": 1.3, "all_electrons_eV": 44.56, "VASP_eV": {"Ge and Lu_3 at 400 eV": 23.62, "Ge_d and Lu at 400 eV": 48.12, "Ge_sv_GW and Lu at 900 eV": 85.26}, "error_in_%": {"Ge and Lu_3 at 400 eV": -47.0, "Ge_d and Lu at 400 eV": 8.0, "Ge_sv_GW and Lu at 900 eV": 91.3}}, {"distance_Å": 1.4, "all_electrons_eV": 28.47, "VASP_eV": {"Ge and Lu_3 at 400 eV": 17.13, "Ge_d and Lu at 400 eV": 29.87, "Ge_sv_GW and Lu at 900 eV": 47.54}, "error_in_%": {"Ge and Lu_3 at 400 eV": -39.8, "Ge_d and Lu at 400 eV": 4.9, "Ge_sv_GW and Lu at 900 eV": 67.0}}, {"distance_Å": 1.5, "all_electrons_eV": 18.1, "VASP_eV": {"Ge and Lu_3 at 400 eV": 12.41, "Ge_d and Lu at 400 eV": 18.77, "Ge_sv_GW and Lu at 900 eV": 26.24}, "error_in_%": {"Ge and Lu_3 at 400 eV": -31.5, "Ge_d and Lu at 400 eV": 3.7, "Ge_sv_GW and Lu at 900 eV": 45.0}}, {"distance_Å": 1.6, "all_electrons_eV": 11.31, "VASP_eV": {"Ge and Lu_3 at 400 eV": 8.716, "Ge_d and Lu at 400 eV": 11.78, "Ge_sv_GW and Lu at 900 eV": 14.48}, "error_in_%": {"Ge and Lu_3 at 400 eV": -22.9, "Ge_d and Lu at 400 eV": 4.2, "Ge_sv_GW and Lu at 900 eV": 28.0}}, {"distance_Å": 1.8, "all_electrons_eV": 3.709, "VASP_eV": {"Ge and Lu_3 at 400 eV": 3.342, "Ge_d and Lu at 400 eV": 4.027, "Ge_sv_GW and Lu at 900 eV": 4.196}, "error_in_%": {"Ge and Lu_3 at 400 eV": -9.9, "Ge_d and Lu at 400 eV": 8.6, "Ge_sv_GW and Lu at 900 eV": 13.1}}, {"distance_Å": 2.0, "all_electrons_eV": 0.099, "VASP_eV": {"Ge and Lu_3 at 400 eV": 0.074, "Ge_d and Lu at 400 eV": 0.222, "Ge_sv_GW and Lu at 900 eV": 0.244}}, {"distance_Å": 2.2, "all_electrons_eV": -1.66, "VASP_eV": {"Ge and Lu_3 at 400 eV": -1.67, "Ge_d and Lu at 400 eV": -1.605, "Ge_sv_GW and Lu at 900 eV": -1.59}}, {"distance_Å": 2.4, "all_electrons_eV": -2.397, "VASP_eV": {"Ge and Lu_3 at 400 eV": -2.402, "Ge_d and Lu at 400 eV": -2.359, "Ge_sv_GW and Lu at 900 eV": -2.35}}]}, "run_times": ["a free atom's levels in PySCF, in r²SCAN and then Hartree–Fock, to choose its frozen core, 2 runs (1 atoms): 3 to 18 s each on 16 vCPUs (AMD EPYC).", "all-electron runs of a free atom in PySCF: a search of its configurations in r²SCAN, and then LDA, PBE0, ωB97M-V, Hartree–Fock, MP2 and CCSD(T), 2 runs (1 atoms): 18 to 147 s each on 16 vCPUs (AMD EPYC).", "all-electron runs of the pair at each distance in PySCF: a search of its configurations in r²SCAN, and then LDA, PBE0, ωB97M-V, Hartree–Fock, MP2 and CCSD(T) (2 atoms): 9,728 s on 32 vCPUs (Intel Xeon).", "a search of the pair's configurations, in all-electron Hartree–Fock in PySCF (2 atoms): 4,251 s on 32 vCPUs (AMD EPYC).", "all-electron runs of a free atom in PySCF, from each high-spin filling of its s and d orbitals: r²SCAN, LDA, PBE0, ωB97M-V, Hartree–Fock, MP2 and CCSD(T) (1 atoms): 289 s on 16 vCPUs (Intel Xeon).", "all-electron r²SCAN single points without spin in PySCF, of the pair and its atoms (2 atoms): 258 s on 16 vCPUs (AMD EPYC)."]}